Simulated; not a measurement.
{"formula": "NaBr", "space_group": "Fm-3m", "property": "the elastic constants, and the bulk, shear and Young's moduli, in a hybrid", "method": {"name": "small strains in a hybrid, starting from the crystal as relaxed in HSEsol", "program": "dft", "run_in": "HSEsol", "as_run": ["The DFT code strained the relaxed crystal in HSEsol. Its stresses are corrected for a coarse k-mesh by runs of r²SCAN."], "in_general": "The crystal is strained slightly along each independent direction, in the hybrid that relaxed it and its own magnetic order. Each cell's atoms are relaxed on a coarse k-mesh, and r²SCAN's change of stress on a fine one corrects for that, except in a magnetic or correlated insulator, or where a strain nearly closes r²SCAN's gap. The moduli are Hill's means at 0 K. The DFT code relaxes the crystal and each strained cell's atoms, and gives the stresses. Our own scripts combine them and fit the constants."}, "notes": ["The DFT code strained the relaxed crystal in HSEsol. Its stresses are corrected for a coarse k-mesh by runs of r²SCAN."], "structure": {"cell": {"a": 5.915}, "sites": [["Na", "4a", 0, 0, 0], ["Br", "4b", 0.5, 0.5, 0.5]], "relaxed_in": "HSEsol", "starting_structure": "a measured one from the Crystallography Open Database"}, "values": {"bulk_modulus_in_GPa": 22, "shear_modulus_in_GPa": 13, "Young's_modulus_in_GPa": 32}, "notes_on_the_results": {"notes": ["Elastic constants in GPa (atoms relaxed under strains of about 1%): C₁₁ = 46.4, C₁₂ = 9.8, C₄₄ = 10.1.", "A polycrystal, by Hill's mean: bulk modulus 22.0 GPa, shear modulus 12.8 GPa, Young's modulus 32.2 GPa, Poisson's ratio 0.26.", "Held at the hybrid's lattice and not its own, and with its atoms relaxed, r²SCAN gives a bulk modulus of 24.3 GPa and a shear modulus of 14.2 GPa."]}, "run_times": {"this_calculation": ["r²SCAN relaxation in a fixed cell for the elastic constants, 3 runs (2 atoms, 7×7×7 k-mesh, 1 step): 2 to 5 s each on 4 vCPUs (AMD EPYC), summing to 10 s.", "HSEsol relaxation in a fixed cell for the elastic constants, 2 runs (2 atoms, 4×4×4 k-mesh, 1 step): 3 to 5 s each on 16 vCPUs (AMD EPYC).", "r²SCAN single point for the elastic constants, 4 runs (2 atoms): from 2 s (4×4×4 k-mesh) to 3 s (7×7×7 k-mesh) on 4 vCPUs (AMD EPYC), summing to 9 s.", "Together these used 3.4 vCPU-minutes."]}}